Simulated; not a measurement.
{"formula": "MoCoPt6", "space_group": "C2/m", "property": "magnetocrystalline anisotropy and orbital moments", "method": {"name": "r²SCAN with spin–orbit coupling, in the projected form, by second variation, summed by tetrahedra", "program": "dft", "known_error": "On 20 ferromagnetic metals in our tests, given their measured structures and orders, it had the measured easy direction for 16 and the anisotropy constant within a factor of two for 10, but another order can reverse its sign. r²SCAN has no unique form for spins that can tilt. On 60 random magnets with small cells, in the DFT code but with smearing, older PAW data and coarser k-meshes, the spin–orbit part in its multicollinear form, which we trust less, differed from the projected form's by a median of 21%, and had the other sign for 6. In the projected form, second variation came within 10% of self-consistent runs for 56 of the 58 of those that had both."}, "notes": ["The anisotropy field is 2K/M, the magnetic hardness is √(K/μ₀M²), and the bound on the energy product is for a coercivity as large as that field.", "With so heavy an element, second variation can be a third off a self-consistent result.", "The anisotropy is for 0 K, and includes the dipolar energy. We haven't tested the orbital moments against measurements.", "An element's sites are numbered as they come in the structure.", "The remaining notes are on the crystal's structure and ground state.", "r²SCAN puts the magnetic metals Cr, Fe and Co too low in energy beside many of their compounds, so one that has been made can seem unstable, most of all where that element is among its competing phases.", "r²SCAN can give a metal moments that are too large, or that the real one lacks, and can choose the wrong order."], "values": {"anisotropy_constant_MJ_per_m3": 2.0, "anisotropy_energy_meV_per_magnetic_atom": 1.5, "easy_axis": "[−0.77 0 1]", "hard_axis": "[0.92 0 1]", "direction_is_clear_of_the_k_point_error": true, "anisotropy_field_T": 22, "magnetic_hardness_parameter": 6.87, "bound_on_the_energy_product_kJ_per_m3": 11, "spin_magnetisation_T": 0.23, "orbital_moments_μB": {"spins along [−0.77 0 1]": {"Mo": -0.018, "Co": 0.07, "Pt1": 0.01, "Pt2": -0.001, "Pt3": 0.01}, "spins along b": {"Mo": -0.016, "Co": 0.049, "Pt1": 0.017, "Pt2": -0.002, "Pt3": 0.012}}}, "structure": {"cell": {"a": 8.82, "b": 3.875, "c": 7.744, "beta": 116.08}, "sites": [["Mo", "2a", 0, 0, 0], ["Co", "2c", 0, 0, 0.5], ["Pt", "4i", 0.2499, 0, 0.3767], ["Pt", "4i", 0.2501, 0, 0.8744], ["Pt", "4i", 0.4989, 0, 0.7516]], "relaxed_in": "r²SCAN", "starting_structure": "a calculated one from the Alexandria database"}, "ground_state": {"method": "r²SCAN", "program": "dft", "energy_above_hull_meV_per_atom": 18, "magnetic_order": "ferromagnetic"}, "notes_on_the_results": {"notes": ["Spin–orbit coupling is added to the collinear state by second variation. In r²SCAN the spin moments within atomic spheres are Mo −0.15, Co 2.27, Pt1 0.11, Pt2 0.04, Pt3 0.04 μB.", "The easiest direction is [−0.77 0 1]. Spins along b cost 1.49 meV per magnetic atom more, and along [0.92 0 1], the hardest, 1.74. The barrier between the first two is K = 2.00 MJ/m³, to within about 0.06 from the k-points and how they are summed.", "In meV per magnetic atom, the energy along b less that along [−0.77 0 1] is made of +1.47 from spin–orbit coupling in second variation with smearing, +0.02 from removing the smearing and −0.01 from the dipolar fields between the atoms (without a sample's shape). Half the change in each element's spin–orbit energy is Mo −0.15, Co +0.15, Pt +1.25. That splits what two elements cause together equally between them, and would add up to the first part if second order were exact.", "Orbital moments are means over a site's atoms, projected on orthogonalised (Löwdin) atomic orbitals, in second variation, and positive where parallel to the atom's spin.", "The dipolar part is summed over the spin density of the run without spin–orbit coupling. It leaves out each atom's field on itself, taking an atom to be all the points that lie nearest to it.", "In its projected form, r²SCAN sees the spin density only along the direction that is being tested, so a tilt of the spins away from that direction has no exchange field.", "The finest k-mesh has 10,125 points. The directions' energies are summed on it by tetrahedra, which have no smearing but converge more slowly with the k-mesh. The density, the spin and orbital moments and the elements' shares have a Gaussian smearing of 0.1 eV. The PAW data and the cutoff, of 627 eV, are the defaults of the DFT code."]}, "run_times": {"this_property": ["r²SCAN single point (8 atoms, 375 k-points, spin-polarised): 59 s on 8 vCPUs (Intel Xeon).", "NumPy and SciPy, dipolar sum over the spin density: 6 s on 8 vCPUs (Intel Xeon).", "r²SCAN single point with force-theorem magnetic anisotropy, continued from the converged state, 2 runs (8 atoms, 375 k-points, spin-polarised): 9.1 min (3,000-point k-mesh for the non-self-consistent bands) and 21 min (10,125-point k-mesh for the non-self-consistent bands) on 8 vCPUs (Intel Xeon).", "Together these used 4.2 vCPU-hours."]}}